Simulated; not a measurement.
{"formula": "Ba2NdNbO6", "space_group": "C2/m", "property": "band gap", "method": {"name": "HSE06, without phonons or spin–orbit coupling", "program": "our DFT code"}, "notes": ["HSE06's band edges were sought on its k-mesh, at points where the ground state's bands lie at or near their edges, and where its own levels pointed to a narrower gap. So a place that symmetry doesn't fix is usually taken from those bands, and is only rough.", "Real 4f levels can lie within the gap, and absorb light below it.", "Coordinates of k are in the reciprocal axes of the conventional cell.", "The remaining notes are on the crystal's structure and ground state.", "Nd is calculated as trivalent, with its 4f electrons held in the core, so their moment and levels are left out. Its PAW file is pslibrary's, regenerated with an added f projector that was set by agreement with VASP."], "structure": {"cell": {"a": 10.483, "b": 6.064, "c": 6.119, "beta": 125.28}, "sites": [["Ba", "4i", 0.2486, 0, 0.7434], ["Nd", "2a", 0, 0, 0], ["Nb", "2d", 0, 0.5, 0.5], ["O", "4i", 0.271, 0, 0.2061], ["O", "8j", 0.0351, 0.2678, 0.3072]], "relaxed_in": "r²SCAN", "starting_structure": "a measured one from the Crystallography Open Database"}, "values": {"band_gap_eV": 4.56, "gap_type": "indirect", "valence_top_at": "near k = (0.38, 0.38, −0.52)", "conduction_bottom_at": "zone-boundary point k = (1, 0, 0)", "least_direct_gap_eV": 4.59, "least_direct_gap_at": "zone-boundary point k = (1, 0, 0)"}, "measured": ["Measured on Ba2NdNbO6 (C2/m): band gap 3.9 eV (nanostructure, UV-visible absorption)."], "ground_state": {"method": "r²SCAN", "program": "our DFT code", "energy_above_hull_meV_per_atom": 0, "band_gap_eV": 3.57, "magnetic_order_without_4f_moments": "none"}, "notes_on_the_results": {"on_the_method": {"known_error": "In our tests on 35 oxides of early transition metals to which it gave over 4 eV, HSE06's gap was always wider than the measured one, mostly an edge of absorption, by 1.0 eV on average."}}, "run_times": {"this_property": ["Our DFT code, HSE06 single point with band energies (10 atoms, 3×3×3 k-mesh, bands at 10 k-points): 56 s on 16 vCPUs (AMD EPYC)."]}}